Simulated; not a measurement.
{"formula": "TlNdSe2", "space_group": "R-3m", "property": "electronic permittivity and Born charges", "method": {"name": "HSE06 perturbation theory, with the ions held, on the structure from r²SCAN+rVV10", "program": "our DFT code", "known_error": "In our tests of HSE06 on 19 crystals without moments, the electronic permittivity was typically 2% from the measured one, and at worst 35% too low, but no tested crystal had 4f in the core."}, "notes": ["The indices and the reflectance, at normal incidence, hold well below the gap and above the vibrations, and the polarisability is by Clausius and Mossotti's relation. A single permittivity is a mean over directions, and the single index and the reflectance follow from the mean electronic permittivity. The principal indices are listed lowest first, and the birefringence is their spread.", "Tensors have x along a and y in the plane of a and b, and a Born tensor is that of the atom at its site's listed position, with a row for each direction of the field.", "The structure's stability wasn't tested in HSE06.", "The values leave out spin–orbit coupling.", "The remaining notes are on the crystal's structure and ground state.", "Nd is calculated as trivalent, with its 4f electrons held in the core, so their moment and levels are left out. Its PAW file is pslibrary's, regenerated with an added f projector that was set by agreement with VASP.", "The gap in r²SCAN+rVV10 is typically 20 to 30% too narrow, by our tests.", "The ground state's values with spin–orbit coupling are our DFT code's without it, plus the changes that VASP finds in r²SCAN, since our DFT code can't add it with our PAW files that hold 4f electrons in the core."], "caution": "Some of these results are doubtful; see the notes after them.", "structure": {"cell": {"a": 4.277, "c": 23}, "sites": [["Tl", "3a", 0, 0, 0], ["Nd", "3b", 0, 0, 0.5], ["Se", "6c", 0, 0, 0.2379]], "relaxed_in": "r²SCAN+rVV10", "starting_structure": "a calculated one from the Materials Project"}, "values": {"electronic_permittivity": 7.24, "refractive_index": 2.69, "principal_refractive_indices": [2.67, 2.67, 2.734], "birefringence": 0.064, "reflectance_below_the_gap": 0.21, "electronic_polarisability_Å3_per_formula_unit": 19.6, "electronic_permittivity_tensor": [[7.13, 0, 0], [0, 7.13, 0], [0, 0, 7.47]], "born_charges_e": [{"site": "Tl", "mean": 2.14, "tensor": [[1.71, 0, 0], [0, 1.71, 0], [0, 0, 3.01]]}, {"site": "Nd", "mean": 3.84, "tensor": [[4.34, 0, 0], [0, 4.34, 0], [0, 0, 2.84]]}, {"site": "Se", "mean": -2.99, "tensor": [[-3.02, 0, 0], [0, -3.02, 0], [0, 0, -2.92]]}]}, "ground_state": {"method": "r²SCAN+rVV10", "program": "our DFT code", "energy_above_hull_meV_per_atom": 0, "magnetic_order_without_4f_moments": "none"}, "notes_on_the_results": {"notes": ["Where the gap without exact exchange is narrow or closed, as it is here, HSE06's electronic permittivity can be far off."]}, "run_times": {"this_property": ["Our DFT code, HSE06 single point (4 atoms, 32 k-points): 14 s on 16 vCPUs (AMD EPYC).", "Our DFT code, HSE06 DFPT permittivity and Born charges with their ground state (4 atoms, 32 k-points, 144-point k-mesh for the field's response in a reduced basis, 864-point k-mesh for the sum of the electric susceptibility, 3×3×3 k-mesh for the exact exchange in that response): 8.5 min on 32 vCPUs (Intel Xeon).", "Together these used 4.6 vCPU-hours."]}}